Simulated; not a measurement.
{"formula": "La2RhPtZn4", "space_group": "Amm2", "property": "relaxed structure and formation energy", "method": {"name": "r²SCAN", "program": "dft", "known_error": "On alloys and other crystals with few anions or none in our tests, it missed measured formation enthalpies by 0.05 eV per atom and volumes by 1.5% on average. Its competing phases and elements may have used any of our builds. Put on one zero, their energies agreed within 0.13 meV per atom in nine of ten, but about one magnetic run in fifty ended in another state."}, "notes": ["A learned potential took the relaxation's first steps, and DFT finished it. No distortion of lower symmetry was looked for, except any that an order of spins or orbitals brings, so the crystal may be unstable against one.", "The values with spin–orbit coupling rest on a further run, with no atom moved. All the others leave it out.", "The hull is built from a list of measured and predicted phases of these elements, in the same method. Most of those were relaxed by a learned potential and then loosely by DFT, which in a few left the potential's cell as it was.", "In our tests the cohesive energies of 22 transition metals missed by 0.4 eV per atom on average, and a compound carries its elements' errors in proportion.", "The states at the Fermi level are averaged over about 0.1 eV.", "A label such as La1 counts that element's sites, in the structure's order.", "The formation energy is relative to double hcp La, fcc Rh, fcc Pt and hcp Zn.", "Our list of phases has no other structure of this formula, so none was compared."], "structure": {"cell": {"a": 7.704, "b": 4.136, "c": 10.007}, "sites": [["La", "2a", 0, 0, 0], ["La", "2b", 0.5, 0, 0.1268], ["Rh", "2a", 0, 0, 0.2677], ["Pt", "2b", 0.5, 0, 0.8456], ["Zn", "4c", 0.1962, 0, 0.7156], ["Zn", "4c", 0.2958, 0, 0.4042]], "relaxed_in": "r²SCAN", "before_relaxation": {"source": "a calculated one from the Open Quantum Materials Database", "space_group": "Amm2", "cell": {"a": 7.808, "b": 4.139, "c": 10.011}, "sites": [["La", "2a", 0, 0, 0], ["La", "2b", 0.5, 0, 0.1312], ["Rh", "2a", 0, 0, 0.2723], ["Pt", "2b", 0.5, 0, 0.8485], ["Zn", "4c", 0.1974, 0, 0.7149], ["Zn", "4c", 0.295, 0, 0.4106]]}}, "values": {"formation_energy_eV_per_atom": -0.682, "energy_above_hull_meV_per_atom": 27, "cohesive_energy_eV_per_atom": 3.79, "band_gap_eV": 0.0, "states_at_fermi_level_per_eV_per_atom": 0.45, "unenhanced_sommerfeld_coefficient_mJ_per_K2_per_mol_of_atoms": 1.07, "density_g_per_cm3": 8.72, "volume_Å3_per_atom": 19.93, "magnetic_order": "none", "formation_energy_with_spin_orbit_eV_per_atom": -0.674, "band_gap_with_spin_orbit_eV": 0.0, "states_at_fermi_level_with_spin_orbit_per_eV_per_atom": 0.45, "dimensions_of_bonding": 3, "is_polar": true, "nearest_neighbours_Å": {"Rh–Zn": 2.61, "Pt–Zn": 2.66, "La–Rh": 2.68, "La–Pt": 2.81}, "neighbours": {"La1": "3 Rh (1 at 2.68 and 2 at 3.11 Å) and 10 Zn (6 at 3.22 and 4 at 3.35 Å)", "La2": "3 Pt (1 at 2.81 and 2 at 3.01 Å) and 10 Zn (2 at 3.19, 4 at 3.25 and 4 at 3.42 Å)", "Rh": "6 Zn (4 at 2.61 and 2 at 2.66 Å) and 3 La (1 at 2.68 and 2 at 3.11 Å)", "Pt": "6 Zn (4 at 2.66 and 2 at 2.68 Å) and 3 La (1 at 2.81 and 2 at 3.01 Å)", "Zn1": "2 Rh at 2.61 Å, 1 Pt at 2.68 Å, 4 Zn (2 at 2.90, 1 at 3.02 and 1 at 3.21 Å) and 5 La (1 at 3.22, 2 at 3.25 and 2 at 3.35 Å)", "Zn2": "1 Rh at 2.66 Å, 2 Pt at 2.66 Å, 4 Zn (2 at 2.90, 1 at 3.15 and 1 at 3.21 Å) and 5 La (1 at 3.19, 2 at 3.22 and 2 at 3.42 Å)"}, "lowest_mixture_of_other_formulas": [{"formula": "LaPtZn", "space_group": "Pnma", "share_of_atoms": 0.375, "formation_energy_eV_per_atom": -0.972, "structure_is_by_analogy": true}, {"formula": "LaRh2Zn3", "space_group": "P6/mmm", "share_of_atoms": 0.25, "formation_energy_eV_per_atom": -0.65, "structure_is_from": "our own calculations"}, {"formula": "LaZn4", "space_group": "Cmcm", "share_of_atoms": 0.208, "formation_energy_eV_per_atom": -0.372, "structure_is_from": "the Materials Project"}, {"formula": "LaRhZn2", "space_group": "Pnma", "share_of_atoms": 0.167, "formation_energy_eV_per_atom": -0.626, "structure_is_from": "our own calculations"}], "energy_above_that_mixture_meV_per_atom": 27}, "notes_on_the_results": {"notes": ["No lower state came from starting with parallel spins."]}, "run_times": {"relaxation_and_ground_state": ["The learned potential PET-MAD, first guess at the structure, which DFT may not use (8 atoms): 14 s on 4 vCPUs (Intel Xeon).", "r²SCAN single point, 5 runs (8 atoms): from 12 s (240 k-points, light settings) to 33 s (600 k-points) on 4 vCPUs (AMD EPYC), summing to 1.8 min.", "r²SCAN relaxation, 2 runs (8 atoms): 18 s (240 k-points, 8 steps) and 20 s (600 k-points, 5 steps) on 16 vCPUs (AMD EPYC).", "r²SCAN single point with band energies (8 atoms, 288 k-points, bands at 270 k-points): 19 s on 16 vCPUs (AMD EPYC).", "r²SCAN single point with density of states (8 atoms, 108 k-points, 864-point k-mesh for the density of states): 23 s on 4 vCPUs (AMD EPYC).", "r²SCAN+SOC single point with density of states (8 atoms, 108 k-points, 864-point k-mesh for the density of states): 38 s on 16 vCPUs (AMD EPYC).", "Together these used 35 vCPU-minutes."]}}